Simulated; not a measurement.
{"material": "amorphous La₂O₃ on 4H-SiC", "family": "amorphous insulators on GaN and silicon carbide", "design": {"channel": "4H-SiC", "host": "La", "guest": null, "share": 0.2, "nitrogen": 0}, "what": "one cell of amorphous La₂O₃", "formula": "La36O54", "method": "Quenched from the melt with the learned potential PET-MAD, which also gave the vibrations, and relaxed with its cell in r²SCAN (our DFT code). The gap with vibrations is from one snapshot, so its difference from the gap at rest is noisy. A gap is at Γ. It passes over one filled level for every 20 anions, and up to as many empty ones that are spread over fewer than ten atoms. The optical permittivity is from r²SCAN in VASP.", "check_against_measurements": {"summary": "Barriers for holes were compared with 18 photoemission values from three groups, mostly of simple oxides on GaN. A change of insulator within one group's values was 0.63 eV off, against 1.03 eV for predicting no change, but among the metal oxides alone it was hardly better than predicting no change. Barriers for electrons failed the same check (1.6 eV off, no better than no change), and oxynitrides, the interface's own dipole and the other properties are unchecked.", "properties": {"barrier for holes": {"bar": "missed, with an error in a change of 0.63 eV, where 0.5 was allowed and predicting no change gives 1.03", "least_change_taken_as_resolved": "0.65 eV"}}, "failed": {"barrier for electrons": "an error in a change of 1.63 eV, against a bar of 0.50 and 1.60 for predicting no change"}}, "caveats": ["The hybrid's gaps of these glasses can miss those of real films by about 2 eV either way. Silica's is 9.9 eV against a measured 8.9 (Afanas'ev and Stesmans, 2000), and MgO's barriers on GaN are 2.3 eV for holes and 0.1 for electrons, against a measured 1.2 and 2.8 (Supardan and colleagues, 2019)."], "caution": "Some of these results are doubtful; see the notes after them.", "quench_ps": 14.1, "partly_crystallised": false, "density_g_cm3": 6.131, "optical_permittivity_zz": 4.214, "gap_ev": {"r2scan": 3.713, "hse06": 4.692, "dielectric_dependent_pbe0": 5.318, "dielectric_dependent_pbe0_with_vibrations": 5.194}, "cations": {"La": {"anions_around": 6.083, "median_bond_angstrom": 2.441}}, "largest_force_left_ev_angstrom": 0.048, "structure_from_learned_potential": {"lattice_angstrom": [[11.601, 0.0, 0.0], [0.0, 11.601, 0.0], [0.0, 0.0, 11.601]], "sites_fractional": [["O", 0.0944, 0.3891, 0.6023], ["O", 0.5148, 0.2624, 0.7036], ["La", 0.9079, 0.4287, 0.0163], ["La", 0.2383, 0.3103, 0.4766], ["O", 0.1385, 0.1347, 0.3602], ["La", 0.3931, 0.49, 0.295], ["La", 0.0563, 0.2916, 0.7793], ["La", 0.6625, 0.6851, 0.4698], ["O", 0.3073, 0.3075, 0.2898], ["O", 0.0947, 0.7617, 0.3626], ["O", 0.9147, 0.6034, 0.129], ["La", 0.8857, 0.4159, 0.5374], ["O", 0.9999, 0.9369, 0.8902], ["La", 0.513, 0.8006, 0.2347], ["La", 0.1406, 0.5706, 0.6924], ["La", 0.9417, 0.233, 0.2816], ["O", 0.7503, 0.7597, 0.6347], ["O", 0.3907, 0.1584, 0.1041], ["O", 0.0416, 0.4932, 0.8693], ["La", 0.6037, 0.2969, 0.5051], ["La", 0.5778, 0.2739, 0.1392], ["O", 0.2968, 0.9319, 0.6923], ["O", 0.8788, 0.2726, 0.6769], ["O", 0.7817, 0.0666, 0.7926], ["O", 0.3102, 0.8923, 0.289], ["O", 0.5898, 0.1946, 0.9564], ["O", 0.2234, 0.5369, 0.4164], ["O", 0.0908, 0.4023, 0.1186], ["O", 0.251, 0.5985, 0.1682], ["La", 0.4727, 0.0555, 0.6653], ["O", 0.6863, 0.428, 0.6655], ["O", 0.722, 0.4519, 0.9261], ["O", 0.6732, 0.8438, 0.3505], ["O", 0.5726, 0.4586, 0.1999], ["La", 0.2741, 0.7237, 0.4644], ["La", 0.8876, 0.0645, 1.0], ["O", 0.8621, 0.0019, 0.2357], ["O", 0.5402, 0.9964, 0.2105], ["O", 0.9068, 0.2519, 0.9189], ["La", 0.3831, 0.7713, 0.814], ["La", 0.3826, 0.0942, 0.3055], ["O", 0.4135, 0.4257, 0.0262], ["O", 0.5602, 0.2017, 0.3303], ["La", 0.054, 0.956, 0.2802], ["La", 0.7626, 0.5046, 0.2569], ["La", 0.8624, 0.0898, 0.6057], ["O", 0.4484, 0.7392, 0.0443], ["O", 0.534, 0.9083, 0.809], ["La", 0.4003, 0.2788, 0.8801], ["La", 0.2254, 0.4994, 0.9852], ["La", 0.6954, 0.0415, 0.3479], ["O", 0.198, 0.2303, 0.9191], ["La", 0.5, 0.0088, 0.9962], ["La", 0.1722, 0.0002, 0.5489], ["La", 0.948, 0.7602, 0.5205], ["O", 0.821, 0.7133, 0.9049], ["O", 0.6633, 0.6742, 0.1645], ["La", 0.1939, 0.026, 0.8552], ["O", 0.1251, 0.7573, 0.6054], ["La", 0.1991, 0.2322, 0.1261], ["La", 0.457, 0.4905, 0.6758], ["O", 0.3409, 0.6489, 0.6468], ["La", 0.0677, 0.5759, 0.2698], ["La", 0.8158, 0.7934, 0.1683], ["La", 0.01, 0.7449, 0.9366], ["La", 0.7153, 0.2714, 0.8111], ["O", 0.2942, 0.4389, 0.7832], ["O", 0.6976, 0.4793, 0.439], ["O", 0.0478, 0.1059, 0.1257], ["La", 0.7277, 0.878, 0.8187], ["O", 0.5469, 0.6234, 0.8079], ["La", 0.5636, 0.5735, 0.0122], ["O", 0.3067, 0.9144, 0.9693], ["O", 0.9746, 0.9616, 0.486], ["O", 0.3419, 0.1209, 0.5116], ["O", 0.8422, 0.6711, 0.3658], ["La", 0.7604, 0.5856, 0.763], ["O", 0.2083, 0.6846, 0.9051], ["O", 0.4677, 0.6726, 0.388], ["O", 0.7307, 0.9269, 0.0175], ["O", 0.089, 0.109, 0.682], ["O", 0.7941, 0.3096, 0.1667], ["O", 0.8252, 0.2129, 0.4377], ["O", 0.4271, 0.4005, 0.492], ["La", 0.2531, 0.7922, 0.1124], ["O", 0.3871, 0.094, 0.8408], ["O", 0.9343, 0.5838, 0.6371], ["O", 0.6525, 0.0823, 0.5499], ["O", 0.0431, 0.8201, 0.1181], ["O", 0.9547, 0.4217, 0.346]]}, "structure_after_r2scan": {"lattice_angstrom": [[11.194, 0.055, 0.204], [0.055, 12.207, -0.023], [0.204, -0.023, 11.629]], "sites_fractional": [["O", 0.0995, 0.3896, 0.603], ["O", 0.5336, 0.2792, 0.7114], ["La", 0.8983, 0.4404, 0.0185], ["La", 0.2349, 0.2793, 0.4876], ["O", 0.1712, 0.1022, 0.3762], ["La", 0.3682, 0.4913, 0.318], ["La", 0.0612, 0.3025, 0.7786], ["La", 0.614, 0.7062, 0.5258], ["O", 0.2934, 0.3085, 0.2955], ["O", 0.0775, 0.7654, 0.3511], ["O", 0.8901, 0.5808, 0.1655], ["La", 0.882, 0.4468, 0.5394], ["O", 0.998, 0.9679, 0.8769], ["La", 0.5197, 0.7928, 0.2403], ["La", 0.1556, 0.5624, 0.67], ["La", 0.8984, 0.2741, 0.2833], ["O", 0.7601, 0.7723, 0.6503], ["O", 0.3777, 0.1449, 0.1141], ["O", 0.0404, 0.4803, 0.8636], ["La", 0.5827, 0.2753, 0.4949], ["La", 0.5579, 0.2872, 0.1476], ["O", 0.3186, 0.9382, 0.6895], ["O", 0.8662, 0.2919, 0.6627], ["O", 0.7788, 0.0891, 0.7795], ["O", 0.3191, 0.8762, 0.2962], ["O", 0.6043, 0.1972, 0.9729], ["O", 0.2087, 0.5711, 0.4425], ["O", 0.0872, 0.4084, 0.1129], ["O", 0.2525, 0.5988, 0.1713], ["La", 0.4957, 0.0479, 0.6694], ["O", 0.6709, 0.506, 0.629], ["O", 0.7166, 0.4668, 0.9165], ["O", 0.5891, 0.864, 0.4249], ["O", 0.5453, 0.4669, 0.2106], ["La", 0.2777, 0.7401, 0.4615], ["La", 0.8856, 0.088, 0.9928], ["O", 0.8405, 0.9101, 0.2478], ["O", 0.5457, 0.9764, 0.1993], ["O", 0.9018, 0.2649, 0.9192], ["La", 0.3971, 0.7749, 0.8124], ["La", 0.3822, 0.0726, 0.3035], ["O", 0.4073, 0.4123, 0.0198], ["O", 0.5663, 0.1821, 0.3172], ["La", 0.015, 0.9816, 0.3078], ["La", 0.7259, 0.5262, 0.2801], ["La", 0.8731, 0.11, 0.594], ["O", 0.435, 0.7456, 0.0436], ["O", 0.557, 0.9095, 0.81], ["La", 0.398, 0.2758, 0.8787], ["La", 0.2183, 0.504, 0.9752], ["La", 0.6896, 0.015, 0.35], ["O", 0.193, 0.2237, 0.9258], ["La", 0.5314, 0.0171, 0.9993], ["La", 0.1856, 0.9944, 0.5547], ["La", 0.9444, 0.7571, 0.5222], ["O", 0.8519, 0.739, 0.8982], ["O", 0.6622, 0.6751, 0.1484], ["La", 0.205, 0.0394, 0.8505], ["O", 0.1325, 0.7656, 0.6154], ["La", 0.1875, 0.2389, 0.1366], ["La", 0.4673, 0.4924, 0.6792], ["O", 0.4014, 0.6707, 0.6249], ["La", 0.065, 0.5745, 0.272], ["La", 0.8399, 0.7724, 0.1043], ["La", 0.0614, 0.7798, 0.8672], ["La", 0.7181, 0.2798, 0.8149], ["O", 0.2921, 0.4227, 0.7834], ["O", 0.7467, 0.3621, 0.41], ["O", 0.0114, 0.1258, 0.1538], ["La", 0.7619, 0.8993, 0.8067], ["O", 0.5446, 0.6258, 0.8247], ["La", 0.5423, 0.5735, 0.0193], ["O", 0.2433, 0.8773, 0.9385], ["O", 0.9807, 0.9526, 0.5203], ["O", 0.377, 0.1254, 0.5165], ["O", 0.7968, 0.6323, 0.4329], ["La", 0.7659, 0.6042, 0.776], ["O", 0.226, 0.6557, 0.8528], ["O", 0.4741, 0.654, 0.3763], ["O", 0.7386, 0.9515, 0.0016], ["O", 0.1186, 0.1325, 0.6674], ["O", 0.7684, 0.3446, 0.1567], ["O", 0.8736, 0.1146, 0.3846], ["O", 0.4108, 0.395, 0.5014], ["La", 0.2419, 0.7874, 0.1212], ["O", 0.4051, 0.0913, 0.8484], ["O", 0.9499, 0.5985, 0.6503], ["O", 0.6665, 0.0978, 0.5436], ["O", 0.0499, 0.7552, 0.0628], ["O", 0.9916, 0.417, 0.3659]]}, "notes_on_the_results": {"known_limit": "Against 12 measured cases on GaN and SiC, ten of this method's conduction edges were within about 0.8 eV, as often high as low. MgO's was about 3 eV too low, and that of an oxide of Al and Ti 1.5 eV too high. So a change in the barrier for electrons between insulators was no better than predicting none. "}, "run_times": ["r²SCAN and HSE06 on the channel's crystal in our DFT code (8 atoms): 8 s on 16 vCPUs (Intel Xeon).", "melt, quench and vibrations of the glass with PET-MAD, 6 runs (90 atoms): 837 to 2,904 s each on 4 vCPUs (AMD EPYC, Intel Xeon).", "r²SCAN relaxation of the glass in our DFT code, 6 runs (90 atoms): 275 to 450 s each on 16 vCPUs (AMD EPYC, Intel Xeon).", "levels of the glass in our DFT code, once with HSE06 and twice with dielectric-dependent PBE0, 6 runs (90 atoms): 260 to 976 s each on 16 vCPUs (AMD EPYC, Intel Xeon).", "melt and quench of the insulator on the channel with PET-MAD, 10 runs (265 atoms): 684 to 1,823 s each on 16 vCPUs (AMD EPYC, Intel Xeon).", "r²SCAN relaxation of the stack in our DFT code, 10 runs (361 atoms): 187 to 464 s each on 16 vCPUs (AMD EPYC, Intel Xeon)."]}